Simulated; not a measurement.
{"formula": "Ag2Si2O5", "space_group": "Pbcn", "property": "elastic stiffness", "method": {"name": "r²SCAN, from the stresses under small strains with the atoms relaxed, at 0 K", "program": "dft", "known_error": "In our tests of r²SCAN on semiconductors and insulators without moments, the bulk modulus was typically 6% from the measured one (167 crystals), and the shear modulus 4%, mostly too high (57)."}, "notes": ["The remaining notes are on the crystal's structure and ground state.", "r²SCAN puts Cu's and Ag's filled d levels too high, so such a compound's gap is typically 0.8 to 1.5 eV too narrow, and can close."], "caution": "Some of these results are doubtful; see the notes after them.", "values": {"bulk_modulus_GPa": null, "shear_modulus_GPa": null, "young_modulus_GPa": null, "poisson_ratio": null, "elastically_stable": null, "elastic_constants_GPa": null, "density_g_per_cm3": 4.63}, "structure": {"cell": {"a": 6.337, "b": 4.922, "c": 16.201}, "sites": [["Ag", "8d", 0.1163, 0.2285, 0.0384], ["Si", "8d", 0.1076, 0.2352, 0.8381], ["O", "4c", 0, 0.7037, 0.25], ["O", "8d", 0.0453, 0.3041, 0.586], ["O", "8d", 0.1751, 0.0855, 0.3434]], "relaxed_in": "r²SCAN", "starting_structure": "a calculated one from the Materials Cloud three-dimensional crystals database, as copied in the data set Massive Atomic Diversity"}, "ground_state": {"method": "r²SCAN", "program": "dft", "energy_above_hull_meV_per_atom": 40, "magnetic_order": "none"}, "notes_on_the_results": {"notes": ["A strain of about 1% moves atoms by up to 0.49 Å, and that cell ends about 4 meV per atom below the relaxed crystal. So the crystal is unstable, or only a small barrier keeps it from a lower structure, and there are no reliable elastic constants. Atoms of the site O1, counting that element's sites in the structure's order, move furthest, one of them roughly along [2−1−1], under the strain ε₃ = −1%, ε₆ = +1.5% (x along a and y in the plane of a and b).", "A linear fit to the stresses all the same gives, in GPa, C₁₁ = 72.2, C₁₂ = 40.4, C₁₃ = 69.9, C₂₂ = 100, C₂₃ = 40.7, C₃₃ = 103, C₄₄ = 10.3, C₅₅ = 20.2, C₆₆ = −22.8 (atoms relaxed under strains of about 1%, x along a and y in the plane of a and b). By those the crystal would be mechanically unstable, but such a fit can't show that it is. These numbers may be far off, and don't count as results.", "That fit includes the lower structure's stress, so its numbers aren't this crystal's."]}, "run_times": {"this_property": ["r²SCAN relaxation in a fixed cell for the elastic constants, 6 runs (36 atoms, 40 k-points): from 28 s (6 steps) to 57 s (9 steps) on 16 vCPUs (AMD EPYC), summing to 3.9 min."]}}